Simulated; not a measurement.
{"formula": "NiPt3", "space_group": "P4/mmm", "property": "shifts of the vibrations at Γ with pressure", "method": {"name": "harmonic modes at Γ, from force constants by displacements in r²SCAN, in cells with 2% less and more volume, with the shape and atoms relaxed, in the same magnetic order", "program": "The DFT code, with our own scripts for the modes and their slopes", "known_error": "In our only test on a metal, Sb, the slope was nearly twice the measured one, while in 14 insulators without moments, half of 62 measured slopes, all under 10 cm⁻¹ per GPa, were met within 0.4."}, "notes": ["A Grüneisen parameter is −d ln ν/d ln V, and a slope is that times the frequency over the bulk modulus, both at zero pressure and 0 K.", "In our tests, two codes' Grüneisen parameters differed by up to 0.15 for lines above 170 cm⁻¹, and mostly by up to 0.4 for those from 90 to 150, and none under 90 was compared. For a line near 90 cm⁻¹ that pressure softens fast, they were −5.9 and −4.4.", "In our tests on 20 non-magnetic metals in r²SCAN, 1.5 times the k-points along each axis changed the highest line's Grüneisen parameter by 3% or less in 18, and by 10 and 14% in the other two.", "The k-points can move a metal's low modes far: in our tests a denser mesh raised one by half in one metal, and made a large imaginary one real in another.", "The values leave out spin–orbit coupling.", "The remaining notes are on the crystal's structure and ground state.", "r²SCAN can give a metal moments that are too large, or that the real one lacks, and can choose the wrong order."], "caution": "Some of these results are doubtful; see the notes after them.", "values": {"highest_mode_slope_cm-1_per_GPa": 2.4, "highest_mode_gruneisen_parameter": 2.45, "least_gruneisen_parameter_of_modes_from_50_cm-1": 2.45, "modes": [{"frequency_cm-1": 79, "symmetry": "Eg", "allowed_in": "Raman", "gruneisen_parameter": 3.3, "slope_cm-1_per_GPa": 1.0, "kinetic_energy_and_motion": "Pt 100%"}, {"frequency_cm-1": 87, "symmetry": "Eu", "allowed_in": "infrared", "gruneisen_parameter": 3.1, "slope_cm-1_per_GPa": 1.1, "kinetic_energy_and_motion": "Pt 93%"}, {"frequency_cm-1": 135, "symmetry": "A1g", "allowed_in": "Raman", "gruneisen_parameter": 2.5, "slope_cm-1_per_GPa": 1.4, "kinetic_energy_and_motion": "Pt 100%"}, {"frequency_cm-1": 156, "symmetry": "A2u", "allowed_in": "infrared", "gruneisen_parameter": 2.7, "slope_cm-1_per_GPa": 1.7, "kinetic_energy_and_motion": "Pt 95%"}, {"frequency_cm-1": 185, "symmetry": "Eu", "allowed_in": "infrared", "gruneisen_parameter": 2.53, "slope_cm-1_per_GPa": 1.9, "kinetic_energy_and_motion": "Ni 84%, Pt 16%"}, {"frequency_cm-1": 244, "symmetry": "A2u", "allowed_in": "infrared", "gruneisen_parameter": 2.45, "slope_cm-1_per_GPa": 2.4, "kinetic_energy_and_motion": "Ni 86%"}], "bulk_modulus_GPa": 252, "percent_change_of_axes_for_1_percent_of_volume": {"a": 0.3, "c": 0.4}}, "structure": {"cell": {"a": 2.744, "c": 7.564}, "sites": [["Ni", "1a", 0, 0, 0], ["Pt", "1b", 0, 0, 0.5], ["Pt", "2h", 0.5, 0.5, 0.2284]], "relaxed_in": "r²SCAN", "starting_structure": "a calculated one from the Alexandria database"}, "ground_state": {"method": "r²SCAN", "program": "dft", "energy_above_hull_meV_per_atom": 3, "magnetic_order": "ferromagnetic"}, "notes_on_the_results": {"notes": ["If it's really a metal, free electrons largely hide the infrared lines.", "A separate calculation of its harmonic spectrum, by frozen waves, found no imaginary mode at its own wavevectors."]}, "run_times": {"this_property": ["r²SCAN relaxation in a fixed cell, 7 runs (4 atoms, 3,468 k-points, spin-polarised): from 8 s (1 step) to 20 s (3 steps) on 16 vCPUs, summing to 87 s.", "r²SCAN finite-difference Γ-point phonons with their ground state, 3 runs (4 atoms, 3,468 k-points, spin-polarised): 3.8 to 5.0 min each on 16 vCPUs (AMD EPYC), summing to 13 min.", "Together these used 3.9 vCPU-hours."]}}